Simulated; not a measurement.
{"formula": "Sr6RhAu2N", "space_group": "P2_1/c", "property": "Bader charges", "method": {"name": "r²SCAN, with Bader's analysis of the density", "program": "our DFT code", "known_error": "In our tests on over 100 crystals, our DFT code's and VASP's mean charges of an element differed by 0.01 e in the median, and by about 0.3 e at most, in perchlorates, where our DFT code's match a calculation with all the electrons."}, "notes": ["A Bader charge is not an oxidation state: in a salt it's usually smaller, and in an alloy it also counts how the atoms share the space.", "Our own script averages the atoms' charges, and gives any maximum of the density on a bond between two like atoms of a non-metal or metalloid to those atoms.", "Electrons between the atoms, as in an electride, count as an atom's unless the density has a maximum there.", "The values leave out spin–orbit coupling."], "structure": {"cell": {"a": 7.188, "b": 7.926, "c": 12.568, "beta": 123.03}, "sites": [["Sr", "4e", 0.1455, 0.1731, 0.4467], ["Sr", "4e", 0.2784, 0.7037, 0.4415], ["Sr", "4e", 0.3845, 0.0332, 0.2655], ["Rh", "2a", 0, 0, 0], ["Au", "4e", 0.2007, 0.0985, 0.7443], ["N", "2d", 0.5, 0, 0.5]], "relaxed_in": "r²SCAN", "starting_structure": "a calculated one from the Alexandria database"}, "values": {"mean_charges_e": {"Sr": 1.27, "Rh": -2.07, "Au": -1.75, "N": -2.03}, "mean_basin_volumes_Å3": {"Sr": 22.6, "Rh": 45.8, "Au": 47.9, "N": 23.3}}, "ground_state": {"method": "r²SCAN", "program": "our DFT code", "energy_above_hull_meV_per_atom": 76, "magnetic_order": "none"}, "run_times": {"this_property": ["Our DFT code, r²SCAN single point with Bader charges (20 atoms, 160 k-points): 59 s on 16 vCPUs (Intel Xeon)."]}}